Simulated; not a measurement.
{"material": "Ti₃SiC₂ on 6H-SiC(000-1)", "family": "contacts to silicon carbide", "design": {"semiconductor": "6H-SiC", "face": "(000-1)", "contact": "Ti3SiC2"}, "name": "Ti₃SiC₂ on 6H-SiC(000-1)", "semiconductor": "6H-SiC", "semiconductor_face": "(000-1)", "contact": "Ti3SiC2", "contact_structure": "MAX phase", "contact_space_group": "P6_3/mmc", "spin": "none, so any magnetic order is left out", "terminating_element": null, "segregated_element": null, "method": "Periodic cells of alternating semiconductor and contact, each with two interfaces and its own orientation of the contact, which takes the strain. The learned potential PET-MAD chose each cell's endings and arrangement. Our DFT code then relaxed all but the semiconductor's middle in r²SCAN (PAW, 480 eV). A barrier joins r²SCAN's Fermi level to the bulk's HSE06 band edges through the electrostatic potential in that middle, with spin–orbit coupling in the valence edge. It is the named face's, and the interface energy is the mean of that face's and the opposite one's. The interface energy is against the bulk semiconductor and the strained contact, whose strain energy is the learned potential's, at the chemical potentials given, which are in the middle of any range that is left free, and against the pure element for any added atoms. That with no reservoir has each cell at the potentials that favour it least, of those that the two crystals allow. A relaxation has settled once its forces are under 0.12 eV/Å and the next step promises under 0.03 eV, or once they are under 0.35 eV/Å and two steps have gained under 0.03 eV.", "check_against_measurements": {"summary": "This method failed its comparison with measurements on such contacts. Against 8 published barriers of cleanly laid or reacted contacts on bare 6H-SiC, it was 0.39 eV off (root mean square), and 0.18 eV too high on average. Seven more, on oxygen-covered 3C-SiC, were 0.71 eV too low. Over all 15, the difference between two contacts was 0.51 eV off, which is worse than the 0.41 eV of predicting none, and had the right sign in only 12 of 23 pairs that differ by 0.2 eV or more. Most compounds, and interface energies, are unchecked. The calculated gaps are 0.11 to 0.14 eV under the measured ones in Hara's thesis (Kyoto University). So these values are this method's, and aren't known to be a real contact's.", "properties": {}}, "notes": ["with one cell, the barrier is that of the arrangement found, and another search could give a different one", "on this polar face the barrier is rough, as the potential's slope in the semiconductor's middle is followed in a straight line to the face", "every interface is clean and at 0 K; the search lets the outer 3 to 4 Å of each crystal mix, which for a reactive metal can take up most or all of the contact, as that may be only 11 Å thick", "the search is short and can miss the lowest arrangement, and the barriers have no image lowering or band bending", "the k-mesh is shifted to leave out the zone's centre, so states at a band's very edge aren't sampled; a negative barrier means that the Fermi level lies in the band, and its size is rough", "VASP supplied the band edges' small steps from the k-mesh to the true extrema, and the spin–orbit shift", "the search could add or remove outer atoms, so the element that meets the contact needn't be the one that usually ends this face"], "electron_barrier_eV": 0.24, "hole_barrier_eV": 2.67, "hse06_band_gap_eV": 2.91, "interface_energy_J_per_m2": 0.56, "interface_energy_with_no_reservoir_J_per_m2": 0.91, "values_are": "means over the cells", "cells_without_a_result": 0, "barrier_standard_error_eV": 0.27, "barrier_standard_error_is": "from the 0.27 eV by which such a contact's cells usually scatter", "chemical_potentials_against_the_elements_eV": {"Si": -0.36, "C": -0.36, "Ti": -1.59}, "cells": [{"contact_face": "(0001)", "contact_strains_percent": [0.3, 0.3], "area_angstrom2": 24.6, "formula": "C45Si33Ti27", "electron_barrier_eV": 0.24, "hole_barrier_eV": 2.67, "interface_energy_J_per_m2": 0.56, "rough_electron_barrier_at_the_opposite_face_eV": 0.89, "k_mesh": [6, 6, 1], "largest_force_eV_per_angstrom": 0.062, "relaxation_settled": true, "thickest_mixed_layer_angstrom": 0.0, "contact_atoms": 51, "contact_atoms_over_3.6_angstrom_from_the_semiconductors": 42, "structure_from_the_learned_potential": {"lattice_angstrom": [[4.615, 2.664, 0.0], [-4.615, 2.664, 0.0], [-0.004, 1.762, 46.908]], "species": ["Ti", "Ti", "Ti", "C", "C", "C", "Ti", "Ti", "Ti", "Si", "Si", "Si", "C", "C", "C", "Si", "Si", "Si", "C", "C", "C", "Si", "Si", "Si", "C", "C", "C", "Si", "Si", "Si", "C", "C", "C", "Si", "Si", "Si", "C", "C", "C", "Si", "Si", "Si", "C", "C", "C", "Si", "Si", "Si", "C", "C", "C", "Si", "Si", "Si", "C", "C", "C", "Si", "Si", "Si", "C", "C", "C", "Ti", "Ti", "Ti", "C", "C", "C", "Ti", "Ti", "Ti", "C", "C", "C", "Ti", "Ti", "Ti", "Si", "Si", "Si", "Ti", "Ti", "Ti", "C", "C", "C", "Ti", "Ti", "Ti", "C", "C", "C", "Ti", "Ti", "Ti", "Si", "Si", "Si", "Ti", "Ti", "Ti", "C", "C", "C"], "cartesian_positions_angstrom": [[0.002, 1.78, -14.756], [-1.536, 4.445, -14.756], [1.54, 4.445, -14.756], [1.541, 2.666, -13.493], [0.003, 5.331, -13.493], [-1.535, 2.666, -13.493], [0.001, 3.556, -12.354], [3.078, 3.556, -12.354], [-3.075, 3.556, -12.354], [1.538, 4.442, -10.359], [-0.001, 1.778, -10.359], [-1.539, 4.442, -10.359], [-0.0, 3.555, -9.768], [3.076, 3.555, -9.768], [1.538, 0.89, -9.768], [3.077, 3.555, -7.863], [0.0, 3.555, -7.862], [1.539, 0.891, -7.863], [-1.538, 2.667, -7.258], [1.539, 2.666, -7.258], [0.001, 5.332, -7.258], [-1.538, 2.666, -5.348], [0.001, 0.001, -5.348], [1.539, 2.667, -5.348], [1.539, 0.89, -4.728], [-1.537, 0.889, -4.728], [0.0, 3.554, -4.728], [1.538, 0.888, -2.831], [-1.538, 0.888, -2.831], [0.0, 3.553, -2.831], [0.0, 1.776, -2.204], [1.538, 4.441, -2.204], [-1.538, 4.441, -2.204], [0.0, 1.776, -0.317], [1.538, 4.441, -0.317], [-1.538, 4.441, -0.317], [-1.538, 2.664, 0.307], [0.0, 0.0, 0.307], [1.538, 2.664, 0.307], [-1.538, 2.664, 2.2], [0.0, 0.0, 2.2], [1.538, 2.664, 2.2], [0.0, 1.776, 2.831], [1.538, 4.441, 2.831], [-1.538, 4.441, 2.831], [0.0, 1.775, 4.713], [1.538, 4.438, 4.713], [-1.539, 4.438, 4.714], [1.537, 0.885, 5.35], [-1.538, 0.886, 5.348], [-0.0, 3.551, 5.349], [1.538, 0.885, 7.223], [-1.539, 0.884, 7.222], [-0.002, 3.55, 7.222], [-1.539, 2.66, 7.858], [-4.616, 2.661, 7.857], [1.537, 2.662, 7.858], [-4.614, 2.661, 9.732], [1.54, 2.661, 9.732], [-1.537, 2.661, 9.732], [-1.537, 0.884, 10.412], [0.002, 3.549, 10.413], [-3.075, 3.549, 10.413], [0.002, 1.773, 12.06], [-3.075, 1.773, 12.06], [-1.537, 4.437, 12.06], [1.54, 2.658, 13.158], [-1.537, 2.658, 13.158], [-4.614, 2.658, 13.158], [-3.076, 3.548, 14.442], [0.001, 3.548, 14.442], [-1.538, 0.884, 14.442], [0.001, 1.769, 15.747], [-3.075, 1.769, 15.747], [-1.537, 4.434, 15.747], [-1.537, 2.659, 16.841], [-4.614, 2.659, 16.841], [1.54, 2.659, 16.841], [-0.002, 3.545, 18.874], [-3.078, 3.545, 18.874], [-1.54, 0.881, 18.874], [-1.541, 2.658, 20.899], [-0.003, -0.007, 20.899], [1.535, 2.658, 20.899], [-0.003, 1.767, 22.005], [1.535, 4.432, 22.005], [-1.541, 4.432, 22.005], [-0.004, 3.544, 23.293], [-3.08, 3.544, 23.293], [3.073, 3.544, 23.293], [-1.542, 2.655, 24.584], [-0.004, 5.319, 24.584], [1.535, 2.655, 24.584], [-0.004, 1.767, 25.688], [1.534, 4.432, 25.688], [-1.543, 4.432, 25.688], [-0.005, 3.54, 27.718], [-3.082, 3.54, 27.718], [3.072, 3.54, 27.718], [-0.002, 1.767, 29.745], [-3.078, 1.767, 29.745], [-1.54, 4.431, 29.745], [-1.54, 2.652, 30.844], [-4.616, 2.652, 30.844], [1.537, 2.652, 30.844]]}, "structure_relaxed_in_r2scan": {"lattice_angstrom": [[4.615, 2.664, 0.0], [-4.615, 2.664, 0.0], [-0.003, 1.762, 46.926]], "species": ["Ti", "Ti", "Ti", "C", "C", "C", "Ti", "Ti", "Ti", "Si", "Si", "Si", "C", "C", "C", "Si", "Si", "Si", "C", "C", "C", "Si", "Si", "Si", "C", "C", "C", "Si", "Si", "Si", "C", "C", "C", "Si", "Si", "Si", "C", "C", "C", "Si", "Si", "Si", "C", "C", "C", "Si", "Si", "Si", "C", "C", "C", "Si", "Si", "Si", "C", "C", "C", "Si", "Si", "Si", "C", "C", "C", "Ti", "Ti", "Ti", "C", "C", "C", "Ti", "Ti", "Ti", "C", "C", "C", "Ti", "Ti", "Ti", "Si", "Si", "Si", "Ti", "Ti", "Ti", "C", "C", "C", "Ti", "Ti", "Ti", "C", "C", "C", "Ti", "Ti", "Ti", "Si", "Si", "Si", "Ti", "Ti", "Ti", "C", "C", "C"], "cartesian_positions_angstrom": [[0.0, 1.778, -14.82], [-1.538, 4.443, -14.82], [1.539, 4.443, -14.82], [1.539, 2.666, -13.568], [0.0, 5.33, -13.568], [-1.538, 2.666, -13.568], [0.0, 3.556, -12.441], [3.077, 3.556, -12.441], [-3.076, 3.556, -12.441], [1.539, 4.443, -10.39], [0.0, 1.778, -10.39], [-1.538, 4.442, -10.39], [0.001, 3.554, -9.743], [3.077, 3.554, -9.743], [1.538, 0.89, -9.742], [3.077, 3.552, -7.868], [0.0, 3.552, -7.869], [1.538, 0.888, -7.868], [-1.538, 2.664, -7.24], [1.538, 2.664, -7.24], [-0.0, 5.328, -7.24], [-1.538, 2.666, -5.351], [0.001, 0.001, -5.351], [1.539, 2.666, -5.351], [1.539, 0.889, -4.714], [-1.538, 0.89, -4.714], [0.0, 3.554, -4.714], [1.538, 0.888, -2.831], [-1.538, 0.888, -2.831], [0.0, 3.553, -2.831], [0.0, 1.776, -2.204], [1.538, 4.441, -2.204], [-1.538, 4.441, -2.204], [0.0, 1.776, -0.317], [1.538, 4.441, -0.317], [-1.538, 4.441, -0.317], [-1.538, 2.664, 0.307], [0.0, 0.0, 0.307], [1.538, 2.664, 0.307], [-1.538, 2.664, 2.2], [0.0, 0.0, 2.2], [1.538, 2.664, 2.2], [0.0, 1.776, 2.831], [1.538, 4.441, 2.831], [-1.538, 4.441, 2.831], [-0.001, 1.776, 4.718], [1.538, 4.44, 4.718], [-1.539, 4.44, 4.718], [1.537, 0.887, 5.348], [-1.539, 0.887, 5.348], [-0.001, 3.552, 5.348], [1.538, 0.886, 7.235], [-1.538, 0.886, 7.235], [0.0, 3.55, 7.235], [-1.538, 2.662, 7.86], [-4.615, 2.662, 7.859], [1.538, 2.662, 7.86], [-4.616, 2.661, 9.754], [1.538, 2.661, 9.754], [-1.539, 2.661, 9.754], [-1.539, 0.885, 10.41], [-0.0, 3.549, 10.41], [-3.077, 3.549, 10.41], [-0.001, 1.773, 12.092], [-3.077, 1.773, 12.092], [-1.539, 4.437, 12.092], [1.538, 2.661, 13.174], [-1.539, 2.661, 13.174], [-4.616, 2.661, 13.174], [-3.078, 3.546, 14.44], [-0.001, 3.546, 14.44], [-1.539, 0.881, 14.44], [-0.001, 1.769, 15.733], [-3.078, 1.769, 15.733], [-1.539, 4.433, 15.733], [-1.539, 2.656, 16.819], [-4.616, 2.656, 16.819], [1.537, 2.656, 16.819], [-0.001, 3.542, 18.863], [-3.078, 3.542, 18.863], [-1.54, 0.878, 18.863], [-1.54, 2.652, 20.88], [-0.002, -0.013, 20.88], [1.537, 2.652, 20.88], [-0.002, 1.764, 21.991], [1.537, 4.429, 21.991], [-1.54, 4.429, 21.991], [-0.002, 3.541, 23.269], [-3.078, 3.541, 23.269], [3.075, 3.541, 23.269], [-1.54, 2.653, 24.552], [-0.002, 5.317, 24.552], [1.537, 2.653, 24.552], [-0.002, 1.766, 25.658], [1.537, 4.43, 25.658], [-1.54, 4.43, 25.658], [-0.002, 3.542, 27.676], [-3.079, 3.542, 27.676], [3.075, 3.542, 27.676], [-0.002, 1.765, 29.715], [-3.079, 1.765, 29.715], [-1.54, 4.43, 29.715], [-1.54, 2.653, 30.803], [-4.617, 2.653, 30.803], [1.536, 2.653, 30.803]]}}], "notes_on_the_results": {"notes": ["the search could add or remove atoms at the chemical potentials given, as if from a reservoir, and the interface energy includes what that gained; had the two crystals been their only source, with pure elements left over, the same cells would give 0.91 J/m², or less if those elements reacted in turn"]}, "run_times": ["structure search with the learned potential PET-MAD, 2 runs (105 to 210 atoms): 527 to 1,111 s each on 16 vCPUs (AMD EPYC).", "r²SCAN relaxation in our DFT code (105 atoms): 360 s on 16 vCPUs (Intel Xeon).", "r²SCAN single point in our DFT code (105 atoms): 438 s on 16 vCPUs (AMD EPYC)."]}